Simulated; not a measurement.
{"formula": "ZnS", "space_group": "P6_3mc", "property": "the gap and the moments in HISS, a hybrid with two range separations", "method": {"name": "a middle-range hybrid, starting from the crystal as relaxed in r²SCAN", "program": "dft", "run_in": "HISS", "in_general": "HISS has exact exchange only at middle range (Lucero et al., 2012). Spin–orbit coupling and zero-point motion are left out. Allowing for those, in our tests it usually beat HSE06 in main-group semiconductors above 1.5 eV (tetrahedral ones mostly within 0.3), copper and silver halides, and wide-gap ionic crystals, though there it stays too narrow. Narrower gaps were too wide, and transition-metal oxides' by up to 3 eV. The DFT code gives the levels and the moments, and our own scripts find the band edges among them.", "caveats": ["The authors of HISS fitted its three parameters partly to the band gaps of a small set of solids, and this crystal may have been among them."]}, "notes": ["The DFT code calculated the crystal as relaxed in r²SCAN, with no atom moved, in HISS, which has exact exchange only at middle range, on PBE: at most 36%, where two electrons are 0.8 Å apart, and none where they meet or are far apart."], "values": {"band_gap_by_HISS_in_eV": 3.99, "excess_of_the_least_direct_gap_over_the_band_gap_by_HISS_in_eV": 0}, "structure": {"cell": {"a": 3.806, "c": 6.245}, "sites": [["Zn", "2b", "1/3", "2/3", 0], ["S", "2b", "1/3", "2/3", 0.3743]], "relaxed_in": "r²SCAN", "starting_structure": "a measured one from the Crystallography Open Database"}, "notes_on_the_results": {"notes": ["Band gap (HISS): 3.99 eV, direct, at Γ. r²SCAN's own gap is 2.78 eV, and direct."]}, "run_times": {"this_calculation": ["HISS single point (4 atoms, 144 k-points): 7 s on 16 vCPUs (Intel Xeon)."]}}